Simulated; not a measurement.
{"series": "Loss of Cl from MCl2(OSiH3) as a radical, in the gas", "what_changes": "the central atom, M", "about": "These values are gathered from the members' own records, and the series may have further members that aren't given here. A pair of members is compared in the methods that have both. The methods disagree on it if two put it in opposite orders, each by more than any stated margin, and it's otherwise too close to tell if one is within that margin. Signs are counted likewise. A percentage is null where the mean size is within the margin. Agreement between methods doesn't show that they're right.", "quantities": [{"quantity": "the reaction's enthalpy at 298 K, in kJ/mol", "methods_and_checks": ["Single points, in Gaussian bases, on PBE0-D3(BJ) structures, with shared vibrational and spin–orbit terms. CCSD(T) is in a triple-zeta basis, with MP2's correction to quadruple zeta. A member may never have been made. The check that follows covers only the members that are marked as within it. On 36 measured main-group bond enthalpies (nearly all to H, halogens or alkyls, and none of them to Ga or In), ωB97M-V is off by a mean of 10 kJ/mol (3.1%), and passes the marks that were set beforehand."], "members": [{"member": "BCl2(OSiH3)", "ωB97M-V": 509.2, "PBE0-D3(BJ)": 494.0, "r²SCAN-D4": 488.3, "ωB97M(2)": 502.5, "CCSD(T)": 494.8}, {"member": "AlCl2(OSiH3)", "ωB97M-V": 495.5, "PBE0-D3(BJ)": 474.7, "r²SCAN-D4": 479.3, "ωB97M(2)": 484.3, "CCSD(T)": 485.4}, {"member": "GaCl2(OSiH3)", "ωB97M-V": 406.3, "PBE0-D3(BJ)": 401.2, "r²SCAN-D4": 401.3, "ωB97M(2)": 408.1, "CCSD(T)": 408.8}, {"member": "InCl2(OSiH3)", "ωB97M-V": 363.9, "PBE0-D3(BJ)": 354.0, "r²SCAN-D4": 353.1, "ωB97M(2)": 361.1, "CCSD(T)": 356.0}], "agreement": {"margin": 4.0, "all methods": {"on_each_member's_sign": {"agree": 4, "disagree": 0}, "on_each_pair's_order": {"agree": 6, "disagree": 0}}, "PBE0-D3(BJ) against ωB97M-V": {"on_each_member's_sign": {"agree": 4, "disagree": 0}, "on_each_pair's_order": {"agree": 6, "disagree": 0}, "mean_difference": -12.8, "mean_absolute_difference_as_percent_of_the_mean_size": 2.9, "mean_absolute_difference_in_changes_between_members_as_percent_of_their_mean_size": 10.0}, "r²SCAN-D4 against ωB97M-V": {"on_each_member's_sign": {"agree": 4, "disagree": 0}, "on_each_pair's_order": {"agree": 6, "disagree": 0}, "mean_difference": -13.2, "mean_absolute_difference_as_percent_of_the_mean_size": 3.0, "mean_absolute_difference_in_changes_between_members_as_percent_of_their_mean_size": 10.1}, "ωB97M(2) against ωB97M-V": {"on_each_member's_sign": {"agree": 4, "disagree": 0}, "on_each_pair's_order": {"agree": 6, "disagree": 0}, "mean_difference": -4.72, "mean_absolute_difference_as_percent_of_the_mean_size": 1.3, "mean_absolute_difference_in_changes_between_members_as_percent_of_their_mean_size": 8.2}, "CCSD(T) against ωB97M-V": {"on_each_member's_sign": {"agree": 4, "disagree": 0}, "on_each_pair's_order": {"agree": 6, "disagree": 0}, "mean_difference": -7.47, "mean_absolute_difference_as_percent_of_the_mean_size": 2.0, "mean_absolute_difference_in_changes_between_members_as_percent_of_their_mean_size": 10.1}}}, {"quantity": "the length of the bond that breaks, in Å", "methods_and_checks": ["Relaxed in PBE0-D3(BJ), in the DFT code. On 33 measured gas-phase bond lengths, PBE0-D3(BJ) is off by a mean of 0.009 Å (0.5%), and passes the marks that were set beforehand."], "members": [{"member": "BCl2(OSiH3)", "PBE0-D3(BJ)": 1.765}, {"member": "AlCl2(OSiH3)", "PBE0-D3(BJ)": 2.073}, {"member": "GaCl2(OSiH3)", "PBE0-D3(BJ)": 2.109}, {"member": "InCl2(OSiH3)", "PBE0-D3(BJ)": 2.299}]}]}